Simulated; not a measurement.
{"series": "Sn on B's site in different crystals, at a charge of +1, as a scatterer of heat", "what_changes": "the host, in order of its own conductivity", "about": "These values are gathered from the members' own records, and the series may have further members that aren't given here. A pair of members is compared in the methods that have both. The methods disagree on it if two put it in opposite orders, each by more than any stated margin, and it's otherwise too close to tell if one is within that margin. Signs are counted likewise. A percentage is null where the mean size is within the margin. Agreement between methods doesn't show that they're right.", "quantities": [{"quantity": "the thermal resistivity that 1e20 defects per cm³ add at 300 K, in m K/kW", "methods_and_checks": ["Each value is from VASP's force constants in that method, our T-matrix for one defect, and phono3py's Boltzmann equation, with our own sum over the three lowest branches. HSE06 and PBEsol take part of their force constants from r²SCAN, so the three aren't independent. Scattering by free carriers is left out, and for dopants that give them the measured added resistivity is typically four times r²SCAN's. For other impurities r²SCAN's is typically off by a factor of 1.6, either way. Both missed our pass mark of 1.5. Defects nearly always lower the conductivity, so the tally of signs says little here."], "members": [{"member": "BP", "r²SCAN": 5.29, "HSE06": 4.84, "PBEsol": 5.11}, {"member": "cubic BN", "r²SCAN": 2.16, "HSE06": 2.03, "PBEsol": 2.05}, {"member": "BAs", "r²SCAN": 6.93, "HSE06": 6.64, "PBEsol": 6.56}], "agreement": {"all methods": {"on_each_member's_sign": {"agree": 3, "disagree": 0}, "on_each_pair's_order": {"agree": 3, "disagree": 0}}, "HSE06 against r²SCAN": {"on_each_member's_sign": {"agree": 3, "disagree": 0}, "on_each_pair's_order": {"agree": 3, "disagree": 0}, "mean_difference": -0.29, "mean_absolute_difference_as_percent_of_the_mean_size": 6.1, "mean_absolute_difference_in_changes_between_members_as_percent_of_their_mean_size": 6.7}, "PBEsol against r²SCAN": {"on_each_member's_sign": {"agree": 3, "disagree": 0}, "on_each_pair's_order": {"agree": 3, "disagree": 0}, "mean_difference": -0.22, "mean_absolute_difference_as_percent_of_the_mean_size": 4.6, "mean_absolute_difference_in_changes_between_members_as_percent_of_their_mean_size": 5.5}}}, {"quantity": "the fall in the conductivity, as a mean over directions, at 300 K with 1e20 defects per cm³, in per cent", "methods_and_checks": ["Each value is from VASP's force constants in that method, our T-matrix for one defect, and phono3py's Boltzmann equation, with our own sum over the three lowest branches. HSE06 and PBEsol take part of their force constants from r²SCAN, so the three aren't independent. Scattering by free carriers is left out, and for dopants that give them the measured added resistivity is typically four times r²SCAN's. For other impurities r²SCAN's is typically off by a factor of 1.6, either way. Both missed our pass mark of 1.5. Defects nearly always lower the conductivity, so the tally of signs says little here."], "members": [{"member": "BP", "r²SCAN": 70.5, "HSE06": 71.3, "PBEsol": 70.8}, {"member": "cubic BN", "r²SCAN": 63.0, "HSE06": 64.0, "PBEsol": 63.4}, {"member": "BAs", "r²SCAN": 90.9, "HSE06": 91.5, "PBEsol": 89.1}], "agreement": {"margin": 1.0, "all methods": {"on_each_member's_sign": {"agree": 3, "disagree": 0}, "on_each_pair's_order": {"agree": 3, "disagree": 0}}, "HSE06 against r²SCAN": {"on_each_member's_sign": {"agree": 3, "disagree": 0}, "on_each_pair's_order": {"agree": 3, "disagree": 0}, "mean_difference": 0.8, "mean_absolute_difference_as_percent_of_the_mean_size": 1.1, "mean_absolute_difference_in_changes_between_members_as_percent_of_their_mean_size": 1.4}, "PBEsol against r²SCAN": {"on_each_member's_sign": {"agree": 3, "disagree": 0}, "on_each_pair's_order": {"agree": 3, "disagree": 0}, "mean_difference": -0.367, "mean_absolute_difference_as_percent_of_the_mean_size": 1.1, "mean_absolute_difference_in_changes_between_members_as_percent_of_their_mean_size": 7.9}}}, {"quantity": "the guest's mean stiffness against being moved alone, as a change in per cent from that of the atom that it replaces", "methods_and_checks": ["Each value is from VASP's force constants in that method, our T-matrix for one defect, and phono3py's Boltzmann equation, with our own sum over the three lowest branches. HSE06 and PBEsol take part of their force constants from r²SCAN, so the three aren't independent. Scattering by free carriers is left out, and for dopants that give them the measured added resistivity is typically four times r²SCAN's. For other impurities r²SCAN's is typically off by a factor of 1.6, either way. Both missed our pass mark of 1.5."], "members": [{"member": "BP", "r²SCAN": 16.0, "HSE06": 11.0, "PBEsol": 10.0}, {"member": "cubic BN", "r²SCAN": 43.0, "HSE06": 39.0, "PBEsol": 38.0}, {"member": "BAs", "r²SCAN": 19.0, "HSE06": 15.0, "PBEsol": 13.0}], "agreement": {"margin": 2.0, "all methods": {"on_each_member's_sign": {"agree": 3, "disagree": 0}, "on_each_pair's_order": {"agree": 3, "disagree": 0}}, "HSE06 against r²SCAN": {"on_each_member's_sign": {"agree": 3, "disagree": 0}, "on_each_pair's_order": {"agree": 3, "disagree": 0}, "mean_difference": -4.33, "mean_absolute_difference_as_percent_of_the_mean_size": 16.7, "mean_absolute_difference_in_changes_between_members_as_percent_of_their_mean_size": 3.7}, "PBEsol against r²SCAN": {"on_each_member's_sign": {"agree": 3, "disagree": 0}, "on_each_pair's_order": {"agree": 3, "disagree": 0}, "mean_difference": -5.67, "mean_absolute_difference_as_percent_of_the_mean_size": 21.8, "mean_absolute_difference_in_changes_between_members_as_percent_of_their_mean_size": 3.7}}}]}